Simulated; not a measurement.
{"formula": "Rb2LiPS4", "space_group": "Fddd", "property": "relaxed structure and formation energy", "method": {"name": "r²SCAN+rVV10", "program": "dft"}, "notes": ["A learned potential took the relaxation's first steps, and DFT finished it. No distortion of lower symmetry was looked for, except any that an order of spins or orbitals brings, so the crystal may be unstable against one.", "The hull is built from a list of measured and predicted phases of these elements, in the same method. Most of those were relaxed by a learned potential and then loosely by DFT, which in a few left the potential's cell as it was.", "The formation energy is relative to bcc Rb, bcc Li, black P (measured enthalpies usually start from red P or else from white P, which lies higher) and orthorhombic S₈.", "The gap in r²SCAN+rVV10 is typically 20 to 30% too narrow, by our tests."], "structure": {"origin_choice": 2, "cell": {"a": 5.706, "b": 12.858, "c": 23.425}, "sites": [["Rb", "16g", 0.125, 0.125, 0.3026], ["Li", "8a", 0.125, 0.125, 0.125], ["P", "8b", 0.125, 0.125, 0.625], ["S", "32h", 0.0826, 0.2823, 0.8248]], "relaxed_in": "r²SCAN+rVV10", "before_relaxation": {"source": "a calculated one from the Alexandria database", "space_group": "Fddd", "origin_choice": 2, "cell": {"a": 5.801, "b": 13.331, "c": 24.089}, "sites": [["Rb", "16g", 0.125, 0.125, 0.3044], ["Li", "8a", 0.125, 0.125, 0.125], ["P", "8b", 0.125, 0.125, 0.625], ["S", "32h", 0.0799, 0.2847, 0.8261]]}}, "values": {"formation_energy_eV_per_atom": -1.143, "energy_above_hull_meV_per_atom": 47, "cohesive_energy_eV_per_atom": 3.53, "band_gap_eV": 3.06, "gap_is_direct": false, "least_direct_gap_eV": 3.11, "density_g_per_cm3": 2.61, "volume_Å3_per_atom": 26.85, "magnetic_order": "none", "dimensions_of_bonding": 3, "is_polar": false, "nearest_neighbours_Å": {"P–S": 2.05, "Li–S": 2.36, "Rb–S": 3.34}, "neighbours": {"Rb": "8 S at 3.34 to 3.73 Å [2 more S at 4.44 Å]", "Li": "4 S at 2.36 Å [LiS₄ tetrahedron, angles 90 to 120°]", "P": "4 S at 2.05 Å", "S": "1 P at 2.05 Å, 1 Li at 2.36 Å and 4 Rb at 3.34 to 3.73 Å"}, "shortest_distances_of_other_pairs_Å": {"Rb–Li": 3.9, "Rb–P": 3.9}, "lowest_mixture_of_other_formulas": [{"formula": "Rb3PS4", "space_group": "Pnma", "share_of_atoms": 0.667, "formation_energy_eV_per_atom": -1.205, "structure_is_from": "the Materials Project"}, {"formula": "Li3PS4", "space_group": "Pmn2_1", "share_of_atoms": 0.333, "formation_energy_eV_per_atom": -1.076, "structure_is_from": "OQMD"}], "energy_above_that_mixture_meV_per_atom": 19}, "notes_on_the_results": {"notes": ["Through its 4 S, Li shares edges with 2 P. Through its 4 S, P shares edges with 2 Li. That count leaves out Rb.", "The crystal lies 47 meV per atom above another structure of this formula, one from our own calculations in space group C2/c. That structure has a formation energy of −1.190 eV per atom and 26.8 Å³ per atom, and is listed with 16 atoms in its primitive cell. On its own mesh of k-points, that structure's gap is 3.2 eV in r²SCAN+rVV10.", "No moments survive from a start with parallel spins.", "The band gap is indirect, from Γ to a point near k = (0.48, 0.06, 0). The least direct gap lies at a point near k = (0.51, 0.02, 0). Here k is in the reciprocal axes of the conventional cell."], "on_the_method": {"known_error": "On compounds with a large volume per atom in our tests, it missed measured formation enthalpies by 0.06 eV per atom and volumes by 1.7% on average. Its competing phases and elements may have used any of our builds. Put on one zero, their energies agreed within 0.13 meV per atom in nine of ten, but about one magnetic run in fifty ended in another state."}}, "run_times": {"relaxation_and_ground_state": ["The learned potential PET-MAD, first guess at the structure, which DFT may not use (16 atoms): 12 s on 4 vCPUs (AMD EPYC).", "r²SCAN+rVV10 single point (16 atoms, 20 k-points, spin-polarised): 18 s on 4 vCPUs (Intel Xeon).", "r²SCAN+rVV10 single point (16 atoms, 120 k-points): 10 s on 16 vCPUs (Intel Xeon).", "r²SCAN+rVV10 relaxation (16 atoms, 20 k-points, 6 steps): 8 s on 16 vCPUs (Intel Xeon).", "r²SCAN+rVV10 single point with band energies, 3 runs (16 atoms, 20 k-points): from 6 s (bands at 42 k-points) to 7 s (bands at 21 k-points) on 16 vCPUs (Intel Xeon), summing to 19 s.", "Together these used 12 vCPU-minutes."]}}